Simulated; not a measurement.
{"reaction": "[Fe(H₂O)₆]²⁺ + C₃H₃N₂⁻ ⇌ [Fe(C₃H₄N₂)(OH)(H₂O)₄]⁺ + H₂O", "what": "Binding of C₃H₃N₂⁻, to give Fe(II) with 1 × pyrazole, at a net charge of +1", "ligand": {"name": "pyrazole", "as_a_neutral_molecule": "C₃H₄N₂", "SMILES_without_its_movable_protons,_and_with_its_donors_numbered": "c1cc[n-:1][n:2]1"}, "about": "An equilibrium in water at 25 °C and infinite dilution, of the sort that decides what wet etches, cleans and polishes dissolve and keep in solution. A complex here has one central atom, and is given in its lowest form found, with whatever number of bound waters that has. Ions and ligands are crossed to fill series, so many of these species would really precipitate, polymerise or react further, or form too slowly to be seen, and none of that is considered.", "series": ["Binding of C₃H₃N₂⁻, to give M(II) with 1 × pyrazole, at a net charge of +1", "Binding of L, with a charge of −1, to give Fe(II) with 1 × L, at a net charge of +1", "Binding of C₃H₃N₂⁻, to give Fe(II) with n × pyrazole, at a net charge of +2 − n"], "method": {"solvent": "There are two models of the water, both inside a continuum. The fuller one gives each solute 12 explicit outer waters, beyond any that are bound to its centre. The other has no outer waters. The continuum has no hydrogen bonds, and hydrates small or highly charged ions too weakly, so without outer waters a reaction that neutralises charge is often too favourable by many powers of ten.", "structures": "The learned potential OrbMol-v2, with a cheap continuum and corrections from DFT, searched the number of bound waters, the donors, the protons' places, the shape and the conformation. The lowest forms were then relaxed in B3LYP-D4 by PySCF, in C-PCM water with SMD's radii, with def2-SVP on H to F, def2-TZVP on heavier atoms (less the main groups' f functions), and diffuse functions on N, chalcogens and halogens. They were ranked by their free energy in ωB97M-V, the main method, less 8 kJ/mol for each bound water, which is our estimate of its gain from outer waters. The lowest was given outer waters, as were any close second and any likely form with one or two more bound waters, which may last only among outer ones. The lowest of those was then taken, by that method and the potential's vibrations, or by DFT's own where those were in doubt. It's used in every method. The model with no outer waters uses the form from which that cluster was begun, which needn't be its own lowest. Except under its clusters, a species is described below as it is with no outer waters.", "outer_waters": "The learned potential searched about 250 arrangements of the outer waters on that form, and B3LYP-D4 relaxed the whole of the likeliest cluster in which the solute keeps its protons and ligands. Its vibrations are from one-sided differences of DFT's forces, less the potential's estimate of their anharmonic error. A solute X has the chemical potential of X(H₂O)₁₂, less that of (H₂O)₁₂ at a twelfth of the liquid's concentration. One minimum so stands for the liquid's many arrangements. Bound waters may come off as it relaxes, which leaves more than 12 outer ones, and those further ones are subtracted at water's own chemical potential. The solute's conformation isn't searched again among the waters, so it may keep an inner hydrogen bond that they would really open. A free ligand, or an ion with only water's ligands, usually has the mean of two or three independent searches. Any CCSD(T) value with outer waters is ωB97M-V's, plus what CCSD(T) changes in the reaction without them, in which each proton is for this counted as H₃O⁺ less H₂O. There is none if a species has another form among the waters.", "free_energies": "All methods share the terms for nuclear motion: a rigid rotor with B3LYP-D4's unscaled harmonic vibrations, from differences of its forces, with Grimme's free-rotor entropy for modes under about 100 cm⁻¹. Small imaginary wavenumbers, which waters' nearly free turns often give, count as real. The terms include the spin's multiplicity and the symmetry number, which for a complex and its clusters is that of its donors on the nearest ideal polyhedron, halved if it's chiral and its ligand isn't. A linear complex has the whole molecule's, if that is larger. Other forms, conformers and orbital degeneracy aren't counted. Solutes are at 1 mol/L, and water is the pure liquid.", "energies": "Final energies are single points by PySCF, in the def2-TZVPD basis with density fitting, in SMD's continuum of water at 25 °C, with SMD18's radii for Br and I and at least 2 Å for each metal. Elements past Kr have def2's scalar-relativistic core potentials, and there is no other relativity, no spin–orbit coupling and no counterpoise correction. The second continuum is C-PCM, with 1.2 times the van der Waals radii (1.32 Å for H, and at least 2.4 Å for metals) and no surface tensions. The values in a vacuum are on the same structures. There most ions with two or more negative charges don't bind their last electrons, which only the basis holds in. ωB97M-V was repeated in def2-QZVPPD, as a check of the basis. Psi4 repeated ωB97M-V as a second code, with PCMSolver's IEF-PCM on the same spheres, in the median of five tilings. It began from PySCF's orbitals in a small basis, and took from PySCF SMD's surface tensions and any core potentials' integrals. Open shells are unrestricted. Several fillings of the centre's open shell were tried where its levels lie close.", "water": "With outer waters, a water molecule's chemical potential is the step from (H₂O)₁₂ to (H₂O)₁₃, by the means of about 16 searches of each. Without them, it's that of one molecule in the continuum, at 55.34 mol/L.", "properties": "Charges, spins and Wiberg's bond orders are of ωB97M-V's orbitals in SMD, in intrinsic atomic orbitals that are built on the free atoms' Hartree–Fock orbitals. The frontier levels are that calculation's too, where the lowest empty one is often a diffuse state, and the dipole is about the centre of mass.", "tests": "Of 464 species that were searched again with twice the starts, 13 came out over 14 kJ/mol lower with outer waters, which is 2.5 powers of ten in a constant, and 13 as much higher. The largest fall was 25 kJ/mol. Of 925 searches of outer waters on ions that had several, 1 ended over 25 kJ/mol above their middle one, or the lower of two. Such a stray is left out, but wouldn't be noticed in a complex with a ligand, which nearly always has only one. In 189 reactions with no outer waters, ωB97M-V/def2-QZVPPD was 2.9 kJ/mol from the main method on average (4.2% of their free energies' mean size). In 189 reactions with no outer waters, ωB97M-V by Psi4 was 0.9 kJ/mol from the main method on average (1.3% of their free energies' mean size).", "runs": "The runs below include those on rival forms, whose warnings needn't apply to the forms that are used."}, "results": [{"model": "with 12 outer waters", "equation": "[Fe(H₂O)₆]²⁺ + C₃H₃N₂⁻ ⇌ [Fe(C₃H₄N₂)(OH)(H₂O)₄]⁺ + H₂O", "known_error": "Against 553 binding constants that were measured, or follow from measured constants, ωB97M-V's values with 12 outer waters were 2.5 powers of ten off on average (50% of their mean size), with a mean error of +1.8. The other methods' average misses were: PBE0-D3(BJ) 3.3, r²SCAN-D4 2.9, CCSD(T) 2.5 (on 131). Between like-charged cases that differ only in the ion or the ligand, the 2741 changes were off by 67% of their measured mean size, and 92% of the 1754 of a power of ten or more had the right sign. Within one oxidation state, the 2708 changes were off by 67% of their measured mean size, and 92% of the 1736 of a power of ten or more had the right sign. The check of ωB97M-V, whose marks were 2 powers of ten, 50% and 85%, was missed. For the 270 with a ligand that we class, like this one, as binding by one donor, the mean error was +0.3, with a standard deviation of 1.9. For the 137 with this case's charges, the mean error was +1.3, with a standard deviation of 2.0. For the 8 with this ion, the mean error was +4.6, with a standard deviation of 3.8. Too few have this ligand to give an error for those.", "scatter": "Independent searches of one solute's outer waters scatter by about 6 kJ/mol, which here is a standard deviation of about 1.3 in the value.", "log₁₀ K of binding": {"ωB97M-V": 10.0, "PBE0-D3(BJ)": 9.9, "r²SCAN-D4": 10.2}, "agreement": "The 3 methods agree in sign, and span 0.3, or 3% of ωB97M-V's value. They share the structures and the model of the water, whose errors aren't in that spread."}, {"model": "with no outer waters", "equation": "[Fe(H₂O)₆]²⁺ + C₃H₃N₂⁻ ⇌ [Fe(C₃H₄N₂)(OH)(H₂O)₄]⁺ + H₂O", "known_error": "Against 553 binding constants that were measured, or follow from measured constants, ωB97M-V's values with no outer waters were 9.3 powers of ten off on average (185% of their mean size), with a mean error of +9.3. The other methods' average misses were: PBE0-D3(BJ) 10.0, r²SCAN-D4 10.1, LC-ωPBE-D3(BJ) 10.4, CCSD(T) 9.1 (on 188). Between like-charged cases that differ only in the ion or the ligand, the 2741 changes were off by 121% of their measured mean size, and 93% of the 1754 of a power of ten or more had the right sign. Within one oxidation state, the 2708 changes were off by 120% of their measured mean size, and 93% of the 1736 of a power of ten or more had the right sign. The check of ωB97M-V, whose marks were 2 powers of ten, 50% and 85%, was missed. For the 270 with a ligand that we class, like this one, as binding by one donor, the mean error was +6.9, with a standard deviation of 5.1. For the 137 with this case's charges, the mean error was +7.7, with a standard deviation of 4.2. For the 8 with this ion, the mean error was +8.9, with a standard deviation of 8.7. Too few have this ligand to give an error for those.", "log₁₀ K of binding": {"ωB97M-V": 13.7, "PBE0-D3(BJ)": 14.6, "r²SCAN-D4": 15.5, "LC-ωPBE-D3(BJ)": 15.5}, "agreement": "The 4 methods agree in sign, and span 1.8, or 13% of ωB97M-V's value. They share the structures and the model of the water, whose errors aren't in that spread.", "in_another_continuum": {"ωB97M-V in C-PCM": 16.7}, "repeats": {"ωB97M-V": 13.66, "ωB97M-V/def2-QZVPPD": 12.9, "ωB97M-V by Psi4": 14.25}}], "free_energy's_parts_kJ_per_mol": {"ωB97M-V energy in a vacuum": -939.0, "ωB97M-V SMD solvation": 849.5, "B3LYP-D4 nuclear motion, with spin and symmetry": 11.6, "total with no outer waters": -78.0, "ωB97M-V change to the model with outer waters": 21.0, "total with 12 outer waters": -57.0}, "species": [{"species": "[Fe(H₂O)₆]²⁺", "spin": "quintet", "spins_tried": ["quintet"], "ωB97M-V_⟨S²⟩": 6.005, "coordination_number": 6, "shape": "octahedral", "bonds_to_the_centre": [{"donor": "H₂O", "B3LYP-D4_lengths_Å": [2.141, 2.148, 2.154, 2.154, 2.155, 2.157], "ωB97M-V_bond_orders": [0.17, 0.17, 0.16, 0.16, 0.16, 0.16]}], "ωB97M-V_charges_e": {"Fe": 1.45, "H₂O, on average": 0.09}, "ωB97M-V_spin_on_the_centre": 3.8, "most_positive_proton": {"on": "O", "ωB97M-V_charge_e": 0.437, "B3LYP-D4_bond_length_Å": 0.971}, "ωB97M-V_levels_eV": {"highest filled": -8.986, "lowest empty": 0.289}, "ωB97M-V_dipole_D": 6.34, "ωB97M-V_SMD_solvation_energy_kJ_per_mol": -913.9, "B3LYP-D4_zero_point_energy_kJ_per_mol": 380.4, "symmetry_number": 24, "searched": {"relaxations by the learned potential": 264, "constitutions ranked by DFT": 10, "forms that DFT began to relax": 6}, "other_forms": [{"form": "[Fe(H₂O)₅]²⁺", "spin": "quintet", "shape": "trigonal bipyramidal", "donors": {"H₂O": 5}, "free_energy_above_it_with_no_outer_waters_kJ_per_mol": {"ωB97M-V": 20.1, "PBE0-D3(BJ)": 16.0, "r²SCAN-D4": 21.0, "LC-ωPBE-D3(BJ)": 14.2}}], "its_clusters_with_outer_waters": [{"hydrogen_bonds_given_to_the_outer_waters": 12, "hydrogen_bonds_taken_from_them": 2, "ωB97M-V_charge_on_them_e": 0.67, "B3LYP-D4_bonds_to_the_centre_Å": {"H₂O": [2.131, 2.146, 2.166, 2.175, 2.197, 2.209]}, "ωB97M-V_chemical_potential_less_that_with_no_outer_waters_kJ_per_mol": -25.3}, {"hydrogen_bonds_given_to_the_outer_waters": 11, "hydrogen_bonds_taken_from_them": 3, "ωB97M-V_charge_on_them_e": 0.6, "B3LYP-D4_bonds_to_the_centre_Å": {"H₂O": [2.154, 2.155, 2.157, 2.172, 2.178, 2.193]}, "ωB97M-V_chemical_potential_less_that_with_no_outer_waters_kJ_per_mol": -16.6}, {"hydrogen_bonds_given_to_the_outer_waters": 12, "hydrogen_bonds_taken_from_them": 3, "ωB97M-V_charge_on_them_e": 0.61, "B3LYP-D4_bonds_to_the_centre_Å": {"H₂O": [2.089, 2.152, 2.157, 2.18, 2.237, 2.241]}, "ωB97M-V_chemical_potential_less_that_with_no_outer_waters_kJ_per_mol": -15.1}]}, {"species": "C₃H₃N₂⁻", "spin": "singlet", "ωB97M-V_most_negative_donor's_charge_e": -0.42, "ωB97M-V_levels_eV": {"highest filled": -8.296, "lowest empty": 1.529}, "ωB97M-V_dipole_D": 5.04, "ωB97M-V_SMD_solvation_energy_kJ_per_mol": -266.8, "B3LYP-D4_zero_point_energy_kJ_per_mol": 150.2, "symmetry_number": 2, "searched": {"relaxations by the learned potential": 132, "constitutions ranked by DFT": 1, "forms that DFT began to relax": 1}, "its_clusters_with_outer_waters": [{"hydrogen_bonds_given_to_the_outer_waters": 0, "hydrogen_bonds_taken_from_them": 4, "ωB97M-V_charge_on_them_e": -0.35, "ωB97M-V_chemical_potential_less_that_with_no_outer_waters_kJ_per_mol": -16.6}, {"hydrogen_bonds_given_to_the_outer_waters": 0, "hydrogen_bonds_taken_from_them": 4, "ωB97M-V_charge_on_them_e": -0.35, "ωB97M-V_chemical_potential_less_that_with_no_outer_waters_kJ_per_mol": -19.3}, {"hydrogen_bonds_given_to_the_outer_waters": 0, "hydrogen_bonds_taken_from_them": 4, "ωB97M-V_charge_on_them_e": -0.35, "ωB97M-V_chemical_potential_less_that_with_no_outer_waters_kJ_per_mol": -20.1}]}, {"species": "[Fe(C₃H₄N₂)(OH)(H₂O)₄]⁺", "spin": "quintet", "spins_tried": ["quintet"], "ωB97M-V_⟨S²⟩": 6.007, "coordination_number": 6, "shape": "octahedral", "opposite_each_other": ["H₂O and H₂O", "H₂O and OH", "H₂O and ring N of C₃H₄N₂"], "bonds_to_the_centre": [{"donor": "ring N of C₃H₄N₂", "B3LYP-D4_lengths_Å": [2.183], "ωB97M-V_bond_orders": [0.18]}, {"donor": "OH", "B3LYP-D4_lengths_Å": [1.97], "ωB97M-V_bond_orders": [0.34]}, {"donor": "H₂O", "B3LYP-D4_lengths_Å": [2.215, 2.226, 2.23, 2.233], "ωB97M-V_bond_orders": [0.13, 0.13, 0.13, 0.13]}], "ωB97M-V_charges_e": {"Fe": 1.39, "C₃H₄N₂": 0.06, "H₂O, on average": 0.07, "OH": -0.75}, "ωB97M-V_spin_on_the_centre": 3.76, "the_ligands'_movable_protons_are_on": {"ring N": 1}, "most_positive_proton": {"on": "O", "ωB97M-V_charge_e": 0.43, "B3LYP-D4_bond_length_Å": 0.971}, "ωB97M-V_levels_eV": {"highest filled": -8.143, "lowest empty": 0.482}, "ωB97M-V_dipole_D": 7.58, "ωB97M-V_SMD_solvation_energy_kJ_per_mol": -300.5, "B3LYP-D4_zero_point_energy_kJ_per_mol": 473.6, "symmetry_number": 1, "searched": {"relaxations by the learned potential": 528, "constitutions ranked by DFT": 43, "forms that DFT began to relax": 14}, "other_forms": [{"form": "[Fe(C₃H₄N₂)(OH)(H₂O)₃]⁺", "spin": "quintet", "shape": "trigonal bipyramidal", "donors": {"ring N of C₃H₄N₂": 1, "OH": 1, "H₂O": 3}, "the_ligands'_movable_protons_are_on": {"ring N": 1}, "free_energy_above_it_with_no_outer_waters_kJ_per_mol": {"ωB97M-V": 5.3, "PBE0-D3(BJ)": 1.1, "r²SCAN-D4": 5.5, "LC-ωPBE-D3(BJ)": -1.2}}, {"form": "[Fe(C₃H₄N₂)(OH)(H₂O)₂]⁺", "spin": "quintet", "shape": "tetrahedral", "donors": {"ring N of C₃H₄N₂": 1, "OH": 1, "H₂O": 2}, "the_ligands'_movable_protons_are_on": {"ring N": 1}, "free_energy_above_it_with_no_outer_waters_kJ_per_mol": {"ωB97M-V": 17.3, "PBE0-D3(BJ)": 7.9, "r²SCAN-D4": 16.9, "LC-ωPBE-D3(BJ)": 3.2}}], "B3LYP-D4_harmonic_wavenumbers_cm⁻¹": "17i 44 54 71 76 85 92 102 109 115 126 131 134 141 152 158 180 208 216 248 262 293 330 342 348 369 448 465 487 495 499 557 621 672 772 778 881 925 925 941 1037 1058 1132 1198 1278 1390 1438 1507 1555 1566 1582 1582 1584 3253 3264 3276 3420 3757 3758 3759 3760 3821 3833 3835 3836 3836", "B3LYP-D4_atoms_Å": "Fe 0.000 0.000 0.000; C 3.883 -0.970 -1.401; C 3.828 -2.145 -0.659; C 2.563 -2.116 -0.035; N 1.901 -1.005 -0.375; N 2.714 -0.326 -1.200; H 4.654 -0.552 -2.045; H 4.593 -2.913 -0.580; H 2.106 -2.841 0.637; O -1.011 -1.144 -1.629; O -1.997 0.842 0.524; O 0.647 1.516 -1.079; O -0.600 -1.762 1.202; O 0.703 0.744 1.977; H -1.320 -2.287 0.816; H -1.976 1.723 0.930; H 1.666 0.842 2.043; H -0.431 -1.362 -2.376; H 0.040 1.837 -1.760; H -0.880 -1.567 2.110; H 2.357 0.570 -1.553; H -2.618 0.922 -0.218; H 0.341 1.601 2.255; H -1.792 -0.728 -2.027", "its_clusters_with_outer_waters": [{"hydrogen_bonds_given_to_the_outer_waters": 10, "hydrogen_bonds_taken_from_them": 5, "ωB97M-V_charge_on_them_e": 0.19, "B3LYP-D4_bonds_to_the_centre_Å": {"ring N of C₃H₄N₂": [2.172], "OH": [2.026], "H₂O": [2.188, 2.214, 2.234, 2.292]}, "ωB97M-V_chemical_potential_less_that_with_no_outer_waters_kJ_per_mol": -25.8}], "the_first_cluster's_B3LYP-D4_atoms_Å": "Fe 0.000 0.000 0.000; C 4.177 -0.356 -1.032; C 3.869 -1.701 -1.220; C 2.495 -1.794 -0.921; N 2.006 -0.598 -0.579; N 3.041 0.259 -0.649; H 5.106 0.199 -1.147; H 4.543 -2.498 -1.522; H 1.844 -2.665 -0.937; O -0.880 -1.292 -1.676; O -2.093 0.515 0.587; O 0.162 1.598 -1.235; O -0.126 -1.839 1.226; O 0.582 0.894 1.911; H -0.311 -2.631 0.663; H -2.164 1.498 0.732; H 1.509 0.693 2.189; H -0.498 -0.875 -2.488; H -0.625 2.161 -1.304; H -0.889 -1.757 1.853; H 2.890 1.265 -0.476; H -2.696 0.309 -0.163; H 0.507 1.875 1.923; H -1.840 -1.080 -1.720; O 0.148 0.381 -3.556; H 0.268 0.914 -2.708; H 1.046 0.120 -3.859; O -2.184 3.200 0.819; H -2.200 3.361 -0.150; H -1.274 3.439 1.103; O -2.353 -1.242 2.669; H -2.174 -0.819 3.522; H -2.396 -0.502 2.015; O 2.129 2.987 -0.376; H 1.327 2.499 -0.792; H 2.444 3.615 -1.043; O -0.504 -3.780 -0.660; H -1.342 -4.267 -0.641; H -0.677 -2.984 -1.218; O 3.097 0.160 2.715; H 2.904 -0.808 2.626; H 3.743 0.350 2.019; O -2.204 3.435 -1.960; H -1.733 4.160 -2.397; H -2.305 2.735 -2.648; O -3.409 -0.215 -1.726; H -4.261 -0.645 -1.895; H -3.210 0.344 -2.516; O -2.415 1.335 -3.750; H -2.810 1.454 -4.626; H -1.509 0.975 -3.900; O 2.700 -0.507 -4.268; H 3.066 -0.971 -3.495; H 3.338 0.202 -4.445; O 2.281 -2.435 2.460; H 2.799 -2.895 1.782; H 1.414 -2.248 2.025; O 0.450 3.638 1.643; H 0.770 4.259 2.315; H 1.147 3.596 0.939"}], "run_times": ["a search by a learned potential (OrbMol-v2, with a cheap continuum), with single points by B3LYP-D4 in C-PCM water in PySCF, 4 runs (3 to 24 atoms): 18 to 706 s each on 8 vCPUs (AMD EPYC).", "relaxation of the likeliest forms by B3LYP-D4 in C-PCM water, in PySCF, 2 runs (19 to 22 atoms): 346 to 1,075 s each on 8 vCPUs (AMD EPYC).", "a search by a learned potential (OrbMol-v2, with a cheap continuum), with single points and forces by B3LYP-D4 in C-PCM water in PySCF, 3 runs (22 to 27 atoms): 222 to 1,092 s each on 8 vCPUs (AMD EPYC).", "relaxation of the likeliest forms by B3LYP-D4 in C-PCM water, in PySCF, 2 runs (3 to 8 atoms): 17 to 24 s each on 4 vCPUs (AMD EPYC).", "vibrations by B3LYP-D4 in C-PCM water, in PySCF, 2 runs (3 to 8 atoms): 5 to 60 s each on 4 vCPUs (AMD EPYC).", "def2-TZVPD single points in PySCF, in four functionals in SMD water, and in ωB97M-V also in C-PCM and a vacuum, 15 runs (3 to 24 atoms): 11 to 1,343 s each on 4 vCPUs (AMD EPYC, Intel Xeon).", "vibrations by B3LYP-D4 in C-PCM water, in PySCF, 6 runs (16 to 24 atoms): 232 to 930 s each on 16 vCPUs (AMD EPYC, Intel Xeon).", "a search of outer waters by a learned potential (OrbMol-v2, with a cheap continuum), 7 runs (44 to 60 atoms): 581 to 1,347 s each on 32 vCPUs (AMD EPYC, Intel Xeon).", "relaxation with outer waters by B3LYP-D4 in C-PCM water, in PySCF, 6 runs (44 to 55 atoms): 412 to 2,263 s each on 16 vCPUs (AMD EPYC, Intel Xeon).", "vibrations with outer waters by B3LYP-D4 in C-PCM water, in PySCF, 16 runs (44 to 60 atoms): 1,230 to 2,776 s each on 32 vCPUs (AMD EPYC, Intel Xeon).", "def2-TZVPD single points in PySCF, in three functionals in SMD water, 6 runs (44 to 55 atoms): 518 to 1,349 s each on 16 vCPUs (AMD EPYC, Intel Xeon).", "relaxation of the likeliest forms by B3LYP-D4 in C-PCM water, in PySCF, 3 runs (24 atoms): 150 to 1,659 s each on 16 vCPUs (AMD EPYC).", "relaxation with outer waters by B3LYP-D4 in C-PCM water, in PySCF (60 atoms): 1,723 s on 32 vCPUs (AMD EPYC).", "def2-TZVPD single points in PySCF, in three functionals in SMD water (60 atoms): 1,128 s on 32 vCPUs (AMD EPYC).", "ωB97M-V/def2-QZVPPD single point in SMD water, in PySCF (19 atoms): 259 s on 8 vCPUs (Intel Xeon).", "ωB97M-V/def2-QZVPPD single point in SMD water, in PySCF, 2 runs (3 to 8 atoms): 8 to 37 s each on 4 vCPUs (AMD EPYC).", "ωB97M-V/def2-QZVPPD single point in SMD water, in PySCF (24 atoms): 316 s on 16 vCPUs (Intel Xeon)."]}